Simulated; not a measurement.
{"formula": "SrNiO3", "space_group": "P6_3mc", "property": "core-level binding energy in X-ray photoemission", "of": {"line": "Sr 3d5/2"}, "method": {"name": "HSE06 without the valence electrons' spin–orbit coupling, with a core electron taken out of one atom in a supercell of 60 atoms, and the valence electrons relaxed (ΔSCF)", "program": "dft", "known_error": "In our tests without moments, this calculation in HSE06 put 15 measured lines of elements past Ti too low by 0.4 to 2.8 eV, so only differences between one element's crystals should be set against measurements."}, "notes": ["The hole leaves the supercell charged. The DFT code adds 0.42 eV for its periodic images, with the electrons' permittivity of 4.5 to 8.0 that it gives in r²SCAN.", "Counted from the valence band's top, an energy tells as much of that top as of the atom's charge, and a spectrum that is counted from the Fermi level would lie higher.", "The energies are the calculation's own, with no measured line to set their scale. In the supercell, the DFT code's search for a lower state of the electrons was off. Satellites, vibrations and surfaces are left out.", "The remaining notes are on the crystal's structure and ground state.", "In a compound of low-spin Fe, Co or Ni without moments, the gap in r²SCAN+U can be too wide as well as too narrow."], "caution": "The crystal's structure or ground state is in some doubt; see the notes after the results.", "values": {"binding_energy_from_the_valence_band_top_eV": 129.7, "counted_from": "the valence band's top"}, "structure": {"cell": {"a": 5.386, "c": 4.765}, "sites": [["Sr", "2b", "1/3", "2/3", 0], ["Ni", "2a", 0, 0, 0.1888], ["O", "6c", 0.1532, 0.8468, 0.4371]], "relaxed_in": "r²SCAN+U (U = 2.4 eV on Ni)", "starting_structure": "a calculated one from the Alexandria database"}, "ground_state": {"method": "r²SCAN+U", "program": "dft", "energy_above_hull_meV_per_atom": 16, "magnetic_order": "none"}, "notes_on_the_results": {"notes": ["The same calculation in plain r²SCAN gives 131.93 eV. Part of that difference is the core's own, and alike in all of the element's crystals.", "The remaining notes are on the crystal's structure and ground state.", "The crystal lies 16 meV per atom above another structure of this formula, one from our own calculations in space group Pnma."]}, "run_times": {"this_property": ["HSE06 single point (10 atoms, 162 k-points): 28 s on 16 vCPUs (AMD EPYC).", "r²SCAN DFPT permittivity and Born charges with their ground state (10 atoms, 6×6×6 k-mesh, further k-points of its own for the field's response): 13 s on 16 vCPUs (AMD EPYC).", "pydefect, image-charge correction: 1 s on 4 vCPUs (Intel Xeon).", "HSE06 ΔSCF core-level binding energy from a ground state and a spin-polarised core-hole run (60 atoms, 3×3×3 k-mesh): 19 min on 32 vCPUs (AMD EPYC).", "r²SCAN+U single point (10 atoms, 162 k-points): 7 s on 4 vCPUs (AMD EPYC).", "r²SCAN single point (10 atoms, 162 k-points): 8 s on 4 vCPUs (AMD EPYC).", "r²SCAN ΔSCF core-level binding energy from a ground state and a spin-polarised core-hole run (60 atoms, 3×3×3 k-mesh): 1.8 min on 16 vCPUs (AMD EPYC).", "Together these used 11 vCPU-hours."]}}